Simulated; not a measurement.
{"series": "The Al vacancy on Al2Y (C15)", "what_changes": "the face", "about": "These values are gathered from the members' own records, and the series may have further members that aren't given here. A pair of members is compared in the methods that have both. The methods disagree on it if two put it in opposite orders, each by more than any stated margin, and it's otherwise too close to tell if one is within that margin. Signs are counted likewise. A percentage is null where the mean size is within the margin. Agreement between methods doesn't show that they're right.", "quantities": [{"quantity": "its migration barrier in the easiest direction, in eV", "methods_and_checks": ["Plane-wave DFT, on the structures of each member's meta-GGA, which began from a learned potential's search. PBEsol and RPBE are single points. A migration barrier is the highest saddle of the lowest route found on which the defect advances without end, over the lowest form that has the same atoms, which needn't lie on that route. The faces are bare and relaxed, and are ideal cuts unless a note says otherwise. A plane's energy here is the mean of an ideal cut's two sides, so a single face of another plane can be lower. This method missed its lab check. The main method differed from 11 measured barriers of a metal's own adatom, on faces of Al, Cu, Ir, Rh and W, by 22% on average (9 too high), and gave no value for 1 more. Our limit for passing is 20%. Vacancies, formation energies and compounds' faces are unchecked."], "members": [{"member": "(100)"}, {"member": "(110)"}, {"member": "(111)"}]}, {"quantity": "its activation energy in the easiest direction, with its effective formation from the bulk at the exact composition, in eV", "methods_and_checks": ["Plane-wave DFT, on the structures of each member's meta-GGA, which began from a learned potential's search. PBEsol and RPBE are single points. A migration barrier is the highest saddle of the lowest route found on which the defect advances without end, over the lowest form that has the same atoms, which needn't lie on that route. The faces are bare and relaxed, and are ideal cuts unless a note says otherwise. A plane's energy here is the mean of an ideal cut's two sides, so a single face of another plane can be lower. This method missed its lab check. The main method differed from 11 measured barriers of a metal's own adatom, on faces of Al, Cu, Ir, Rh and W, by 22% on average (9 too high), and gave no value for 1 more. Our limit for passing is 20%. Vacancies, formation energies and compounds' faces are unchecked."], "members": [{"member": "(100)"}, {"member": "(110)"}, {"member": "(111)"}]}]}